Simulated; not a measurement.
{"formula": "V5W5Mo2", "space_group": "C2/m", "property": "optical response and colour of a metal", "method": {"name": "r²SCAN", "program": "dft", "known_error": "In our tests on 21 metals, its reflectance near 633 nm missed the measured one by 4 percentage points in the median, but by 19 to 28 in copper, TiN and AuAl₂, and in an earlier test by 38 in VN."}, "notes": ["The spectrum is that of independent particles, without local fields or spin–orbit coupling. The free electrons' damping isn't calculated, but taken as 0.1 eV. The transitions between bands are smeared by 0.1 eV, and their lifetimes, which would smooth peaks and dips, are left out.", "A reflectance is a flat surface's at normal incidence, and the colour is that of its mirror reflection in daylight. They and ε are means over polarisations. The film is free-standing and has that mean ε, and the sunlight is AM1.5G. The sphere is far smaller than the wavelength, and a value for a range is a mean over photon energy.", "The lowest plasmon is taken as the first energy at which ε₁ rises through zero with an ε₂ under 2, or under 5 if that zero is sharp. The strongest peak of energy loss can lie far higher. Over 8 eV ε₁ often grazes zero, so the plasmon can be many eV wide, and another zero could have counted. Its energy hasn't been tested against measurement."], "values": {"unscreened_plasma_energy_of_free_electrons_eV": 6.06, "least_unscreened_plasma_energy_over_polarisations_eV": 5.81, "polarisation_of_plasmon_and_onset": "none, as they are those of the mean ε", "lowest_plasmon_eV": 10.99, "interband_onset_eV": null, "reflectance_percent": {"450 nm": 57, "550 nm": 56, "633 nm": 58, "650 nm": 59}, "permittivity_at_633_nm": {"ε1": -1.1, "ε2": 26}, "interband_ε2": {"0.5 eV": 82, "0.75 eV": 47, "1 eV": 36, "1.25 eV": 33, "1.5 eV": 30, "2 eV": 25, "3 eV": 20, "5 eV": 21}, "plasmonic_quality_−ε1/ε2_at_633_nm": 0.04, "colour_CIELAB": {"L*": 80, "a*": 1, "b*": 1, "C*": 1}, "sunlight_absorbed_by_an_opaque_piece_percent": 35, "daylight_through_a_10_nm_film_percent": 17, "width_of_hyperbolic_range_eV": 0.0, "absorption_of_a_small_sphere_in_water_um2_per_um3": {"400 to 700 nm": 11, "700 to 1350 nm": 4.2}, "mean_interband_ε2_from_800_to_2500_nm": 41}, "structure": {"cell": {"a": 9.272, "b": 4.355, "c": 9.295, "beta": 109.64}, "sites": [["V", "2a", 0, 0, 0], ["V", "4i", 0.1665, 0, 0.5002], ["V", "4i", 0.2525, 0, 0.2534], ["W", "2d", 0, 0.5, 0.5], ["W", "4i", 0.3328, 0, 0.9981], ["W", "4i", 0.4142, 0, 0.7474], ["Mo", "4i", 0.0817, 0, 0.7482]], "relaxed_in": "r²SCAN", "starting_structure": "a calculated one from the Alexandria database"}, "ground_state": {"method": "r²SCAN", "program": "dft", "energy_above_hull_meV_per_atom": 10, "magnetic_order": "none"}, "notes_on_the_results": {"notes": ["The free electrons' plasma energy is 6.06 eV (6.2 along b, 6.2 at 36° from a and 5.8 at 16° from c). The mean ε₁ first rises through zero at 2.08 eV, but with an ε₂ of 25 that is too damped to count as a plasmon. The lowest zero that is sharp, or has little loss, is the plasmon at 10.99 eV.", "Up to 8 eV, the mean ε₂ of the transitions between bands has a local peak of 23 at 4.5 eV. It is already over 1 at 0.3 eV, the lowest energy that is looked at, so no onset is given. A clear window, in which it stays under 1 just above the plasmon, is looked for only where the plasmon lies under 5 eV.", "The absorption of a small sphere of it in water has no strong, clear peak between 0.5 and 5 eV, but rises to 24 μm² per μm³ by 5 eV. The sphere's plasmon needs ε₁ near −3.5 and a small ε₂.", "From 2.93 eV to 3.13 eV, ε₁ is negative for one polarisation and positive for another, and that is the widest of several such stretches. But to count as hyperbolic it has to be larger in size than ε₂ in both, and no such range is 0.05 eV wide. Within that stretch it comes nearest at 3.03 eV, where ε is −0.60 + 20i along b and 0.57 + 20i at 43° from c."]}, "run_times": {"this_property": ["r²SCAN single point with independent-particle optics (12 atoms, 320 k-points, 160-point k-mesh for the optics, 199 bands, k·p interpolation between the k-points): 98 s on 16 vCPUs (AMD EPYC)."]}}